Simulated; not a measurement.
{"formula": "Ga2TeS2", "space_group": "Cc", "property": "band gap", "method": {"name": "HSE06, without phonons or spin–orbit coupling, but for the values that name the coupling", "program": "dft", "known_error": "In our tests on 150 semiconductors to which it gave 1 to 4 eV, HSE06 missed the measured gap by 0.3 eV on average, and was up to about 1 eV too narrow in ionic ones."}, "notes": ["The change that spin–orbit coupling makes to the gap is from HSE06 made self-consistent with it.", "In our tests on 16 gaps under 4 eV, HSE06 with the coupling was 0.2 eV narrower than measured on average, and it can be 1 eV narrower in an ionic crystal."], "caution": "The crystal's structure or ground state is in some doubt; see the notes after the results.", "structure": {"cell": {"a": 11.48, "b": 6.941, "c": 7.448, "beta": 121.27}, "sites": [["Ga", "4a", 0, 0.0511, 0], ["Ga", "4a", 0.1688, 0.3859, 0.5122], ["Te", "4a", 0.0128, 0.4145, 0.1061], ["S", "4a", 0.2002, 0.095, 0.6541], ["S", "4a", 0.3659, 0.4336, 0.1321]], "relaxed_in": "r²SCAN+rVV10", "starting_structure": "a calculated one from the Open Quantum Materials Database"}, "values": {"band_gap_eV": 2.71, "gap_type": "direct", "valence_top_at": "Γ", "conduction_bottom_at": "Γ", "least_direct_gap_eV": 2.71, "band_gap_with_spin_orbit_eV": 2.63, "least_direct_gap_with_spin_orbit_eV": 2.63}, "ground_state": {"method": "r²SCAN+rVV10", "program": "dft", "energy_above_hull_meV_per_atom": 53, "band_gap_eV": 2.17, "band_gap_with_spin_orbit_eV": 2.12, "magnetic_order": "none"}, "notes_on_the_results": {"notes": ["The remaining notes are on the crystal's structure and ground state.", "The crystal lies 53 meV per atom above another structure of this formula, one from the Materials Project in space group I4_1md."]}, "run_times": {"this_property": ["HSE06 single point with band energies (10 atoms, 36 k-points, bands at 3 k-points): 20 s on 16 vCPUs (AMD EPYC).", "HSE06 single point (10 atoms, 16 k-points): 10 s on 16 vCPUs (AMD EPYC).", "HSE06+SOC single point (10 atoms, 16 k-points): 52 s on 16 vCPUs (AMD EPYC).", "Together these used 22 vCPU-minutes."]}}